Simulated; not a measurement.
{"formula": "EuBi3O4Cl3", "space_group": "I4mm", "property": "magnetic ground state among collinear orders", "method": {"name": "r²SCAN+rVV10", "program": "dft", "known_error": "On compounds whose moments are Eu's in our tests, it told rightly whether a magnet has a net moment or is an antiferromagnet in 40 of 65, gave a net moment to 25 of the 51 antiferromagnets, and gave moments to all 6 that have no magnetic order. Its competing phases and elements may have used any of our builds. Put on one zero, their energies agreed within 0.13 meV per atom in nine of ten, but about one magnetic run in fifty ended in another state."}, "notes": ["The moments are spins alone, and a site's is that within a sphere whose radius is about 0.4 of its atom's shortest bond.", "The values with spin–orbit coupling rest on a further run, with no atom moved and the spins started along c. All the others leave it out.", "The polarisation is averaged over about 0.1 eV.", "Eu's filled 4f levels lie too high, and can add states of one spin at the Fermi level, so the polarisation may be far too large.", "r²SCAN puts Eu's filled 4f levels too high, which narrows the gap of a compound of divalent Eu or closes it, and its volume can be 5% too small.", "Without a U, r²SCAN+rVV10 can turn an insulating oxide or halide with moments into a metal."], "caution": "Some of these results are doubtful; see the notes after them.", "structure": {"cell": {"a": 3.949, "c": 26.212}, "sites": [["Eu", "2a", 0, 0, 0], ["Bi", "2a", 0, 0, 0.2649], ["Bi", "2a", 0, 0, 0.4079], ["Bi", "2a", 0, 0, 0.6725], ["O", "4b", 0, 0.5, 0.2204], ["O", "4b", 0, 0.5, 0.4462], ["Cl", "2a", 0, 0, 0.1237], ["Cl", "2a", 0, 0, 0.5455], ["Cl", "2a", 0, 0, 0.824]], "relaxed_in": "r²SCAN+rVV10", "starting_structure": "a calculated one, made by putting other elements into a structure from the Materials Project or the Crystallography Open Database and relaxing it with the learned potential PET-OMat"}, "values": {"magnetic_order": "ferromagnetic", "kind_of_order_is_decided_in_this_method": false, "net_moment_μB_per_formula_unit": 6.67, "magnetisation_T": 0.38, "site_moments_μB": {"Eu": 6.48}, "spin_polarisation_at_fermi_level_percent": 86, "with_spin_orbit": {"sizes_of_spin_moments_μB": {"Eu": 6.41}, "net_spin_moment_μB_per_formula_unit": 6.59}, "without_it_on_the_same_k_points": {"sizes_of_spin_moments_μB": {"Eu": 6.49}, "net_spin_moment_μB_per_formula_unit": 6.69}, "list_of_orders": [{"order": "parallel spins", "energy_meV_per_magnetic_atom": 0}, {"order": "spins opposed in none of the Eu–Eu pairs at 3.95 Å, none at 5.59 Å and all at 13.39 Å", "energy_meV_per_magnetic_atom": 0.0}, {"order": "spins opposed in half of the Eu–Eu pairs at 3.95 Å, half at 5.59 Å and 1/4 at 13.39 Å", "energy_meV_per_magnetic_atom": 4.6}, {"order": "spins opposed in half of the Eu–Eu pairs at 3.95 Å, all at 5.59 Å and half at 13.39 Å", "energy_meV_per_magnetic_atom": 7.3}, {"order": "spins opposed in all of the Eu–Eu pairs at 3.95 Å, none at 5.59 Å and half at 13.39 Å", "energy_meV_per_magnetic_atom": 18.1}]}, "ground_state": {"method": "r²SCAN+rVV10", "program": "dft", "energy_above_hull_meV_per_atom": 11}, "notes_on_the_results": {"notes": ["By their coarse meshes of k-points, the list's energies can be several meV off.", "The magnetic order is undecided, since the lowest states are too close to rank with confidence. One of them has opposed spins and no net moment, and the values are for another.", "This is the lowest state found from nine collinear starts. The list's distances and energies, per Eu, are from rougher runs with fewer k-points, on the structure relaxed from parallel spins. With the two compared states relaxed and with the full k-points, the best other state lies within 0.1 meV per Eu of it.", "r²SCAN+rVV10 can choose the wrong magnetic order in a metal."]}}